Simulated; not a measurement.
{"material": "amorphous Hf₉₁Sc₉ oxynitride with 7% N", "nominal_atomic_percent": {"Hf": 31.5, "N": 4.58, "O": 60.81, "Sc": 3.12}, "how_its_cells_were_made": "The learned potential PET-MAD-S 1.6 cooled 6 melts of about 101 atoms (starting temperature 4000 to 4500 K) at 88 to 290 K/ps, with its pressure corrected to DFT's, to 45% of their starting temperature, and then to 300 K in a few ps. VASP, in r²SCAN+rVV10 without spin, then relaxed each glass's atoms and volume at 0 K. Springs kept the hot anions from pairing. So fast a quench leaves more disorder than a real glass has, and the composition may really crystallise or unmix.", "cells": 6, "density": {"method": "The volume that VASP's r²SCAN+rVV10 gave after the learned potential's quench.", "known_error": "It was 4% from the measured density (root mean square) in 45 oxide glasses and dense films.", "g_per_cm3": 9.17}, "thermal_conductivity": {"method": "Calculated by the harmonic theory of Allen and Feldman, in r²SCAN+rVV10 without spin, by our plane-wave PAW DFT code. That relaxed each cell's atoms again at its volume, to 0.003 eV/Å, and found its force constants by perturbation theory, at 500 eV and Γ. They were interpolated to 4×4×4 wavevectors, with the long-ranged forces of the Born charges. A mode's diffusivity sums its couplings to the others by the heat flux, and we gave that sum's delta function a Gaussian's standard deviation of 1.1 to 1.2 meV, which is four spacings of the lower half of the modes. The modes have Bose–Einstein statistics, and the structure is frozen at every temperature. Anharmonicity, the long free paths of sound waves, any electrons' heat and a film's interfaces are left out.", "known_error": "It usually reads low, and it failed its check on films. For about 55 bulk oxide glasses at room temperature, it gave a median 0.8 of the measured value, and 0.65 to 1.1 for eight in ten. About a quarter of those were measured as diffusivities, which we multiplied by our own heat capacities. For 19 oxide and nitride films the median was 0.8 too, but that range was 0.5 to 1.6, and it predicted the changes between one laboratory's films no better than assuming none. In–Zn and In–Ga–Zn oxides read 0.45 to 0.75, and no oxide of Hf or Zr could be checked. Other temperatures are nearly unchecked, and the cold values can be much lower still, as Si₃N₄'s was at 100 K.", "numerical_tests": "In tests on three to fourteen oxide cells each, other k-points, a higher cutoff or HSE06 moved the value at 300 K by under 2%. Twice the atoms moved Al₂O₃'s by 2%, and SiO₂'s by −1 ± 8%. VASP's force constants, with our own sum, agreed within 3% in two cells.", "cautions": ["Some of these results are doubtful; see the notes after them."], "at_300_k_w_per_m_k": 0.831, "its_standard_error_over_the_cells": 0.004, "by_cell_at_300_k_w_per_m_k": {"1": 0.826, "2": 0.824, "3": 0.819, "4": 0.833, "5": 0.835, "6": 0.85}, "thermal_diffusivity_at_300_k_mm2_per_s": 0.327, "by_temperature_w_per_m_k": {"100 K": 0.4, "150 K": 0.557, "200 K": 0.678, "250 K": 0.767, "300 K": 0.831, "400 K": 0.912, "500 K": 0.956, "600 K": 0.983}, "notes_on_the_results": {"cautions": ["In cell 3, the Bragg reflections are near or over our limit for a glass, so there may be some crystalline order."]}}, "minimum_thermal_conductivity": {"method": "Cahill and Pohl's formula, for comparison, with the speeds of sound from Voigt's averages of VASP's r²SCAN+rVV10 elastic constants. For those a learned potential proposed how the ions follow a strain.", "known_error": "For about 75 oxides and nitrides, the value at 300 K was a median 1.0 times the measured one, and 0.7 to 1.6 for eight in ten. Such cells' Young's moduli average about a fifth under the measured ones, so the speeds are probably a tenth low.", "longitudinal_and_transverse_speeds_km_per_s": [4.81, 2.55], "at_300_k_w_per_m_k": 0.93, "at_high_temperature_w_per_m_k": 1.0}, "thermodynamics": {"method": "Our harmonic sums over the same r²SCAN+rVV10 modes of our DFT code, at constant volume.", "known_error": "They weren't checked against measurements. They leave out anharmonicity, expansion, the glass transition and the configurational entropy.", "heat_capacity_j_per_g_k": {"100 K": 0.116, "150 K": 0.173, "200 K": 0.219, "250 K": 0.252, "300 K": 0.277, "400 K": 0.309, "500 K": 0.327, "600 K": 0.338}, "vibrational_entropy_at_300_k_j_per_k_and_mole_of_atoms": 20.2, "zero_point_energy_mev_per_atom": 67.6}, "vibrations": {"method": "Our sums over the same harmonic r²SCAN+rVV10 modes and Allen–Feldman diffusivities of our DFT code, with the cells pooled. A participation ratio is 1 where all atoms share a mode's energy equally.", "known_error": "They weren't checked against measurements. In four cells of various glasses, VASP's wavenumbers agreed within about 5 cm⁻¹ (root mean square). So small a cell describes the lowest band poorly, and overstates a localised mode's participation ratio.", "columns": ["per cent of the modes", "their mean diffusivity in mm²/s", "per cent of the conductivity at 300 K", "their mean participation ratio at Γ", "per cent of the infrared intensity at Γ, by the Born charges of every cell"], "by_wavenumber_per_cm": {"0 to 50": [1.7, 0.777, 5.4, 0.18, 0.1], "50 to 100": [8.2, 0.451, 14.8, 0.24, 0.8], "100 to 150": [10.4, 0.377, 15.3, 0.25, 1.3], "150 to 200": [8.8, 0.318, 10.7, 0.31, 2.8], "200 to 250": [7.9, 0.243, 7.0, 0.34, 6.6], "250 to 300": [6.9, 0.257, 6.2, 0.33, 11.8], "300 to 350": [6.7, 0.299, 6.7, 0.33, 15.1], "350 to 400": [6.8, 0.322, 6.8, 0.34, 15.8], "400 to 450": [6.9, 0.318, 6.3, 0.34, 12.6], "450 to 500": [7.4, 0.304, 6.0, 0.32, 10.1], "500 to 550": [6.8, 0.279, 4.7, 0.3, 8.0], "550 to 600": [5.7, 0.276, 3.5, 0.3, 4.8], "600 to 650": [4.2, 0.293, 2.5, 0.28, 4.1], "650 to 700": [3.5, 0.305, 1.9, 0.27, 2.2], "700 to 750": [3.6, 0.262, 1.5, 0.24, 1.4], "750 to 800": [2.8, 0.153, 0.6, 0.14, 1.1], "800 to 850": [1.4, 0.087, 0.2, 0.07, 1.1], "850 to 900": [0.3, 0.02, 0.0, 0.03, 0.2], "900 to 950": [0.1, 0.014, 0.0, 0.02, 0.1]}}, "dielectric_response": {"method": "Perturbation theory in r²SCAN+rVV10 by our DFT code, on a shifted 2×2×2 mesh, with the ions' part from the harmonic modes at Γ. One soft mode can dominate that part in a cell, so these are medians over every cell.", "known_error": "These weren't themselves checked against measurements. In 356 oxide cells both constants were a median 2% above those of a method in VASP, whose static constant erred by about 25% against measured oxides. That one was 1.6 to 1.8 times too high for five of nine films with much La or Zr, and only 0.4 to 0.6 of the four highest measured constants, those of Nb₂O₅, SrTa₂O₆, LaLuO₃ and a bismuth borate.", "electronic_dielectric_constant": 4.62, "static_dielectric_constant": 20.7, "mean_born_charges_e": {"Hf": 4.97, "N": -3.09, "O": -2.54, "Sc": 3.79}}, "notes_on_the_results": {"remarks": ["2 of the 6 melts showed Bragg peaks at first, and ended amorphous only when cooled again, faster."]}, "run_times": ["r²SCAN+rVV10 relaxation, perturbation theory with a field and Allen–Feldman sums in our DFT code, 6 runs (99 to 101 atoms): 749 to 892 s each on 16 vCPUs (AMD EPYC)."]}